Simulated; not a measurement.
{"formula": "Na2Ge3P3", "space_group": "C2/m", "property": "point defect", "of": {"defect": "S on P's site", "site": ["P", "4i", 0.2522, 0, 0.804]}, "method": {"name": "HSE06 supercell at one k-point, with the atoms held where r²SCAN left them after a search in PBEsol, and corrected for its size", "program": "VASP 6.6.1, with our DFT code for the band gap and the permittivities, our DFT code for the step to the valence-band top, and pydefect 0.10.1 for the correction", "known_error": "Twenty donors' levels were 0.13 eV from measured ones on average, but the eight deeper than 0.1 eV were 0.3 off and the worst 1.2. Any check of this hybrid's levels against measurement, here or in the notes, used r²SCAN's step from the supercell's highest filled level to the valence-band top. None was repeated with the hybrid's own step, which is used here. That step is calculated in our DFT code, and is taken to be the same in VASP."}, "notes": ["Charges from +1 to −1 were calculated, in a supercell of 48 atoms whose images lie 10.3 Å apart. There, at one mean-value k-point, away from Γ, VASP relaxed twelve defect structures with PBEsol, and then, with r²SCAN, the best at each charge that the defect held. A relaxation stops, often at its first step in the second functional, once it is predicted to gain under 4 meV more in the first or 8 meV in the second, and that gain is counted. One that runs out of steps may have up to 50 meV left. The size correction (after Kumagai and Oba) uses a static permittivity of 11.3 to 13.0 by axis. Of three sites it is on the one that is lowest at a charge of +1, by 0.39 and 0.62 eV in PBEsol. Its other charges were started only there, and on another site its levels may differ.", "Only the nearest neighbours are listed, so longer bonds may be left out.", "The remaining notes are on the crystal's structure and ground state.", "The gap in r²SCAN is typically 20 to 30% too narrow, by our tests."], "caution": "Some of these results are doubtful; see the notes after them.", "values": {"host_band_gap_eV": 1.73, "stable_charges": [1, 0], "further_charges_may_be_stable": true, "transition_levels": [{"charges": "+1/0", "above_valence_band_eV": null, "below_conduction_band_eV": null}]}, "structure": {"cell": {"a": 17.614, "b": 3.615, "c": 11.374, "beta": 93.06}, "sites": [["Na", "4i", 0.1531, 0, 0.0345], ["Na", "4i", 0.1674, 0, 0.3608], ["Ge", "4i", 0.01, 0, 0.207], ["Ge", "4i", 0.0433, 0, 0.5885], ["Ge", "4i", 0.3273, 0, 0.2376], ["P", "4i", 0.2522, 0, 0.804], ["P", "4i", 0.373, 0, 0.4373], ["P", "4i", 0.4356, 0, 0.1288]], "relaxed_in": "r²SCAN", "starting_structure": "a calculated one from the Open Quantum Materials Database"}, "ground_state": {"method": "r²SCAN", "program": "our DFT code", "energy_above_hull_meV_per_atom": 0, "magnetic_order": "none"}, "notes_on_the_results": {"notes": ["VASP then ran HSE06 on two of the defect's structures and on the perfect cell, with the atoms held. Those are the states that were stable in r²SCAN or might become so, and the hybrid hasn't tested any other charge. The valence-band top is the perfect cell's highest level, moved by HSE06's own step from its k-point to the true top, and the gap of 1.7 eV is HSE06's by our DFT code. The step from the perfect cell's highest filled level to the valence-band top is 0.50 eV, by two HSE06 runs in our DFT code on r²SCAN's structures: the perfect supercell at its one k-point, and the crystal's own cell on a k-mesh. Having only one k-point shifts that level, usually downwards through the exact exchange, and counting the step from it cancels that error.", "As the Fermi level rises through the gap, the defect's charge goes from +1 to 0. (+1/0) isn't settled: at a charge of 0, the study in r²SCAN, with self-interaction taken out, traps its electron, and the hybrid binds it less than that study does, and by under 0.6 eV if at all, on a structure from that study. It isn't known whether the defect can turn negative.", "Counting from the valence-band top, the study from r²SCAN's energies, in the same gap, has (+1/0) at 1.36 eV. That study's energy at a charge of 0 isn't plain r²SCAN's, whose self-interaction tends to spread a carrier. The trapped electron's energy is taken from its orbital, as calculated in the same structure without that carrier. Not all of that study's levels are settled.", "At a charge of +1, it has 2 Ge at 2.36 Å, where P had 2 Ge at 2.32 Å.", "With self-interaction taken out, the study in r²SCAN traps an electron 0.36 eV from the conduction-band bottom, at a charge of 0. Methods can differ by half an eV or more on such a carrier, even on one structure.", "At a charge of −1 the extra electrons spread widely from each of the search's usual starting structures that settled in PBEsol, whose conduction band lies too low. So three distorted starting structures were relaxed again at a k-point where that band lies 0.10 eV higher. The lowest structure that kept those electrons localised wasn't the best at that charge back at the usual k-point. A DX centre isn't ruled out.", "These further numbers aren't settled. A state at a charge of 0 isn't counted, since a carrier is bound less than in r²SCAN with its self-interaction taken out. If it is counted, then by HSE06's own states, at +1 and 0, (+1/0) lies 0.16 eV below the conduction-band bottom.", "No starting structure put a second electron into the first one's distortion, so a state with two may lie lower than any here, which would deepen its level or add one."]}, "run_times": {"this_property": ["Our DFT code, r²SCAN single point (16 atoms, 48 k-points): 19 s on 4 vCPUs (Intel Xeon).", "Our DFT code, HSE06 single point with band energies (16 atoms, 60 k-points, bands at 6 k-points): 2.5 min on 32 vCPUs (Intel Xeon).", "Our DFT code, r²SCAN single point with band energies (16 atoms, 60 k-points, bands at 4 k-points): 24 s on 4 vCPUs (Intel Xeon).", "Our DFT code, r²SCAN DFPT Γ-point phonons, permittivity and Born charges with their ground state (16 atoms, 60 k-points, further k-points of its own for the field's response): 80 s on 16 vCPUs (AMD EPYC).", "pydefect, finite-size charge corrections, 19 runs: 2 to 3 s each on 4 vCPUs, summing to 44 s.", "Our DFT code, HSE06 single point of the perfect supercell for the step to the valence-band top (48 atoms, 1 k-point): 11 s on 16 vCPUs (Intel Xeon).", "Our DFT code, HSE06 single point with band edges for the step to the valence-band top (16 atoms, 63 k-points): 34 s on 16 vCPUs (Intel Xeon).", "Its runs, timed or not, include those on the perfect crystal, and the semilocal search for the defect's structures."]}}